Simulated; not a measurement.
{"formula": "KZnSb", "space_group": "P-6m2", "property": "Bader charges", "method": {"name": "r²SCAN+rVV10, with Bader's analysis of the density", "program": "our DFT code", "known_error": "In our tests on over 100 crystals, our DFT code's and VASP's mean charges of an element differed by 0.01 e in the median, and by about 0.3 e at most, in perchlorates, where our DFT code's match a calculation with all the electrons."}, "notes": ["A Bader charge is not an oxidation state: in a salt it's usually smaller, and in an alloy it also counts how the atoms share the space.", "Our own script averages the atoms' charges, and gives any maximum of the density on a bond between two like atoms of a non-metal or metalloid to those atoms.", "The values leave out spin–orbit coupling.", "The remaining notes are on the crystal's structure and ground state.", "A real form can lie above another if it is made at high pressure or temperature. DFT can also misrank two forms, as r²SCAN puts rutile above anatase, and hcp Co above bcc.", "Without spin–orbit coupling, a narrow gap in r²SCAN+rVV10 of a compound of Sb, Te, Hg or Tl can be too wide as well as too narrow.", "With spin–orbit coupling a gap in r²SCAN+rVV10 is usually too narrow, so it needn't be nearer the real one than the gap without."], "values": {"mean_charges_e": {"K": 0.78, "Zn": 0.15, "Sb": -0.93}, "mean_basin_volumes_Å3": {"K": 23.1, "Zn": 23.7, "Sb": 45.5}}, "structure": {"cell": {"a": 4.493, "c": 5.282}, "sites": [["K", "1a", 0, 0, 0], ["Zn", "1d", "1/3", "2/3", 0.5], ["Sb", "1f", "2/3", "1/3", 0.5]], "relaxed_in": "r²SCAN+rVV10", "starting_structure": "a calculated one from the Materials Project"}, "ground_state": {"method": "r²SCAN+rVV10", "program": "our DFT code", "energy_above_hull_meV_per_atom": 13, "magnetic_order": "none"}, "notes_on_the_results": {"notes": ["The remaining notes are on the crystal's structure and ground state.", "The crystal lies 13 meV per atom above another structure of this formula, a measured one (COD 7221375) in space group P6_3/mmc."]}, "run_times": {"this_property": ["Our DFT code, r²SCAN+rVV10 single point with Bader charges (3 atoms, 567 k-points): 9 s on 4 vCPUs (AMD EPYC)."]}}